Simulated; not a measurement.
{"formula": "Mo", "space_group": "Im-3m", "property": "sound speeds, the Debye temperature, and rough estimates of the thermal conductivity", "method": {"name": "Christoffel's equation for sound, starting from the crystal as relaxed in PBE", "program": "dft", "run_in": "PBE", "by_quantity": ["Debye temperature, longitudinal speed of sound, transverse speed of sound: PBE, from the elastic constants"], "in_general": "The elastic constants, from strained cells in the ground state's own method, give the speeds and the Debye temperature. Cahill's model gives the conductivity of a glass, and Slack's formula a rough one for the crystal, with no scattering calculated and the anharmonicity guessed from Poisson's ratio. In our test on 51 measured crystals, with r²SCAN's elastic constants, Slack's was typically off by a factor of 2.6, either way. The ground state's own program gives the stresses. Our own scripts fit the elastic constants to them, and apply the published formulas."}, "structure": {"cell": {"a": 3.161}, "sites": [["Mo", "2a", 0, 0, 0]], "relaxed_in": "PBE", "starting_structure": "a measured one from the Crystallography Open Database"}, "values": {"longitudinal_sound_speed_of_a_polycrystal_in_km/s": 6.45, "shear_sound_speed_of_a_polycrystal_in_km/s": 3.43, "Debye_mean_of_the_sound_speeds_in_km/s": 3.82, "highest_sound_speed_in_any_direction_in_km/s": 6.79, "lowest_sound_speed_in_any_direction_in_km/s": 3.16, "acoustic_impedance_of_a_polycrystal_in_MRayl": 65.1, "Debye_temperature_from_the_elastic_constants_in_K": 454, "least_lattice_thermal_conductivity_at_300_K_by_Cahill's_model_in_W/(m_K)": 1.01, "lattice_thermal_conductivity_at_300_K_by_Slack's_formula_in_W/(m_K)": null}, "notes_on_the_results": {"notes": ["Sound, from the elastic constants by the DFT code's PBE: in a polycrystal 6.45 km/s lengthwise and 3.43 in shear, from a bulk modulus of 262 GPa, a shear modulus of 119 GPa and a density of 10.09 g/cm³. Its acoustic impedance is 65.1 MRayl.", "The three waves' speeds in km/s are 6.79, 3.16 and 3.16 along a. Over all directions they range from 3.16 to 6.79.", "Debye temperature: 454 K, from a mean speed of 3.82 km/s, which is over the single crystal's directions and weights the slowest waves most.", "Cahill's model gives 1.01 W/(m K) at 300 K for the conductivity that its lattice would have as a glass, which is roughly the least that it could have.", "In PBE it is a metal, whose electrons carry and scatter heat, so Slack's estimate is left out."]}, "run_times": {"this_calculation": ["PBE relaxation in a fixed cell for the elastic constants, 2 runs (1 atom, 30×30×30 k-mesh, 1 step): 6 to 18 s each on 4 vCPUs."]}}